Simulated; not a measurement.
{"formula": "Bi12SiO20", "space_group": "I23", "property": "point defect", "of": {"defect": "Al on Si's site"}, "method": {"name": "HSE06 supercell at one k-point, with the atoms held where r²SCAN left them after a search in PBEsol, and corrected for its size", "program": "VASP 6.6.1, with our DFT code for the band gap and the permittivities, and pydefect 0.10.1 for the correction", "known_error": "Only two deep acceptors' levels were checked, which were 0.06 and 0.13 eV deeper than measured; it binds localised holes less deeply than our study in r²SCAN, by up to 2 eV in the widest gaps."}, "notes": ["Charges from +1 to −1 were calculated, in a supercell of 66 atoms whose images lie 10.1 Å apart. There, at one mean-value k-point, away from Γ, VASP relaxed seven defect structures with PBEsol, and then, with r²SCAN, the best at each charge that the defect held. A relaxation stops, often at its first step in the second functional, once it is predicted to gain under 4 meV more in the first or 8 meV in the second, and that gain is counted. One that runs out of steps may have up to 50 meV left. The size correction (after Kumagai and Oba) uses a static permittivity of 42.", "This Al has no valence electron left to give once the defect's charge is −1, so at +1 the further holes are on the host's atoms, some of which may have formed a new bond. Only the nearest neighbours are listed, so longer bonds may be left out.", "In such a compound of Bi, HSE06's gap may be too wide as well as too narrow, and the levels' depths err with it.", "The remaining notes are on the crystal's structure and ground state.", "With spin–orbit coupling a gap in r²SCAN is usually too narrow, so it needn't be nearer the real one than the gap without."], "caution": "Some of these results are doubtful; see the notes after them.", "values": {"host_band_gap_eV": 3.61, "stable_charges": [1, -1], "further_charges_may_be_stable": true, "transition_levels": [{"charges": "+1/-1", "above_valence_band_eV": 0.4, "below_conduction_band_eV": 3.21}]}, "structure": {"cell": {"a": 10.147}, "sites": [["Bi", "24f", 0.0162, 0.1759, 0.3178], ["Si", "2a", 0, 0, 0], ["O", "8c", 0.1972, 0.1972, 0.1972], ["O", "8c", 0.4061, 0.4061, 0.4061], ["O", "24f", 0.0136, 0.3667, 0.7503]], "relaxed_in": "r²SCAN", "starting_structure": "a measured one from the Crystallography Open Database"}, "ground_state": {"method": "r²SCAN", "program": "our DFT code", "energy_above_hull_meV_per_atom": 0, "magnetic_order": "none"}, "notes_on_the_results": {"notes": ["VASP then ran HSE06 on three of the defect's structures and on the perfect cell, with the atoms held. Those are the states that were stable in r²SCAN or might become so, and the hybrid hasn't tested any other charge. The valence-band top is the perfect cell's highest level, moved by r²SCAN's step from its k-point to the true top, and the gap of 3.6 eV is HSE06's by our DFT code. These values leave out spin–orbit coupling, which narrows the ground state's gap by 0.35 eV.", "As the Fermi level rises through the gap, the defect's charge goes from +1 to −1. (+1/−1) lies 0.40 eV above the valence-band top and 3.21 eV below the conduction-band bottom. It takes more than one electron at once, but there the charge 0 lies 0.06 eV higher, so near that a negative U isn't shown.", "Counting from the valence-band top, the study from r²SCAN's energies, in the same gap, has (+1/0) unsettled at 0.02 eV; (0/−1) at 0.44 eV. That study's energy at a charge of 0 isn't plain r²SCAN's, whose self-interaction tends to spread a carrier. The trapped hole's energy is taken from its orbital, as calculated in the same structure without that carrier.", "At a charge of −1, it has 4 O at 1.79 Å, where Si had 4 O at 1.65 Å. At a charge of +1, it has 4 O at 1.72 to 1.81 Å, where Si had 4 O at 1.65 Å, and lies 0.4 Å off the site.", "With self-interaction taken out, the study in r²SCAN traps a hole 0.44 eV from the valence-band top, at a charge of 0. Methods can differ by half an eV or more on such a carrier, even on one structure.", "The remaining notes are on the crystal's structure and ground state.", "The ground state's band edges weren't searched for again with spin–orbit coupling, so its gap with that may be too wide.", "Without spin–orbit coupling, a wide gap in r²SCAN of an oxide of Bi is typically within about 10% of the measured edge of absorption."]}, "run_times": {"this_property": ["Our DFT code, r²SCAN single point (33 atoms, 5×5×5 k-mesh): 23 s on 16 vCPUs (AMD EPYC).", "Our DFT code, HSE06 single point with band energies (33 atoms, 3×3×3 k-mesh, bands at 2 k-points): 2.2 min on 16 vCPUs (AMD EPYC).", "Our DFT code, r²SCAN single point with band energies (33 atoms, 32 k-points, bands at 4 k-points): 27 s on 4 vCPUs (AMD EPYC).", "Our DFT code, r²SCAN DFPT Γ-point phonons, permittivity and Born charges with their ground state (33 atoms, 3×3×3 k-mesh, further k-points of its own for the field's response): 2.7 min on 16 vCPUs (AMD EPYC).", "pydefect, finite-size charge corrections, 14 runs: 2 to 4 s each on 4 vCPUs, summing to 36 s.", "Its runs, timed or not, include those on the perfect crystal, and the semilocal search for the defect's structures."]}}